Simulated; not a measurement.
{"formula": "Ti3Cu3O", "space_group": "Fd-3m", "property": "a calculation that gave no result", "of": {"calculation": "the phonons' Boltzmann equation", "settings": {"functional": "r2SCAN", "temperature": 300, "grain": 100}}, "method": {"name": "the phonons' Boltzmann equation, for the crystal as relaxed in r²SCAN", "program": "dft"}, "notes": ["The remaining notes are on the crystal's structure and ground state.", "r²SCAN binds monovalent Cu in oxides too weakly against divalent Cu and the metal, by about 0.1 eV for each Cu atom in our test against measurement. So it makes Cu₂O unstable against CuO and Cu, though the real one is stable."], "caution": "The crystal's structure or ground state is in some doubt; see the notes after the results.", "structure": {"origin_choice": 2, "cell": {"a": 11.167}, "sites": [["Ti", "48f", 0.4389, 0.125, 0.125], ["Cu", "16c", 0, 0, 0], ["Cu", "32e", 0.2087, 0.2087, 0.2087], ["O", "16d", 0.5, 0.5, 0.5]], "relaxed_in": "r²SCAN", "starting_structure": "a measured one from the Crystallography Open Database"}, "ground_state": {"method": "r²SCAN", "program": "dft", "energy_above_hull_meV_per_atom": 5, "magnetic_order": "ferromagnetic"}, "notes_on_the_results": {"notes": ["The conductivity isn't settled, since in 2 of the first 2 pairs of displaced supercells the electrons settled with other magnetic moments than the crystal's at rest. The supercells have other k-points and another smearing than the ground state, which can change a metal's moments too.", "The remaining notes are on the crystal's structure and ground state.", "DFT often gives a metal weak moments that the real one lacks, so this one's may not be real."]}, "run_times": {"this_calculation": ["Drawing of randomly displaced supercells: 2 s on 4 vCPUs (AMD EPYC).", "r²SCAN single point, 2 runs (140 atoms, 16 k-points, spin-polarised): 4.7 to 6.0 min each on 32 vCPUs (AMD EPYC).", "r²SCAN single point, 2 runs (84 atoms, 32 k-points, spin-polarised): 6.5 to 6.7 min each on 16 vCPUs (AMD EPYC).", "Together these used 9.2 vCPU-hours."]}}